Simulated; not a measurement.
{"formula": "Ba2Rh2Si", "space_group": "C2/c", "property": "Bader charges", "method": {"name": "r²SCAN, with Bader's analysis of the density", "program": "our DFT code", "known_error": "In our tests on over 100 crystals, our DFT code's and VASP's mean charges of an element differed by 0.01 e in the median, and by about 0.3 e at most, in perchlorates, where our DFT code's match a calculation with all the electrons."}, "notes": ["A Bader charge is not an oxidation state: in a salt it's usually smaller, and in an alloy it also counts how the atoms share the space.", "Our own script averages the atoms' charges, and gives any maximum of the density on a bond between two like atoms of a non-metal or metalloid to those atoms.", "Electrons between the atoms, as in an electride, count as an atom's unless the density has a maximum there."], "structure": {"cell": {"a": 10.818, "b": 6.237, "c": 7.564, "beta": 101.57}, "sites": [["Ba", "8f", 0.1506, 0.1202, 0.1484], ["Rh", "8f", 0.1129, 0.3838, 0.5111], ["Si", "4e", 0, 0.57, 0.25]], "relaxed_in": "r²SCAN", "starting_structure": "a calculated one from the Alexandria database"}, "values": {"mean_charges_e": {"Ba": 1.11, "Rh": -1.23, "Si": 0.24}, "mean_basin_volumes_Å3": {"Ba": 27.0, "Rh": 25.9, "Si": 19.2}}, "ground_state": {"method": "r²SCAN", "program": "our DFT code", "energy_above_hull_meV_per_atom": 77, "magnetic_order": "none"}, "run_times": {"this_property": ["Our DFT code, r²SCAN single point with Bader charges (10 atoms, 384 k-points): 41 s on 16 vCPUs (Intel Xeon)."]}}